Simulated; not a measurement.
{"formula": "Ba3V4O13", "space_group": "C2/c", "property": "dielectric response", "method": {"name": "r²SCAN perturbation theory, at 0 K", "program": "dft", "known_error": "In our tests against measurements, in r²SCAN, electronic permittivities under 5, in transition metals' compounds, were typically 10% off (4 crystals), and static ones under 20 were 4% off (85, mostly measured at room temperature)."}, "notes": ["The indices and the reflectance, at normal incidence, hold well below the gap and above the vibrations, and the polarisability is by Clausius and Mossotti's relation. A single permittivity is a mean over directions, and the single index and the reflectance follow from the mean electronic permittivity. The principal indices are listed lowest first, and the birefringence is their spread.", "Tensors have x along a and y in the plane of a and b, and a Born tensor is that of the atom at its site's listed position, with a row for each direction of the field. An element's sites are numbered in the structure's order.", "The listed frequencies are harmonic, at Γ and transverse, with each degenerate set given once. Stability away from Γ wasn't calculated.", "The remaining notes are on the crystal's structure and ground state.", "In our tests on thirteen oxides of pentavalent V, the gap in r²SCAN was from 13% narrower than the measured one to 30% wider, and more often wider."], "structure": {"cell": {"a": 15.964, "b": 8.874, "c": 10.247, "beta": 111.58}, "sites": [["Ba", "4e", 0, 0.0998, 0.25], ["Ba", "8f", 0.2029, 0.1713, 0.6899], ["V", "8f", 0.0904, 0.1931, -0.0018], ["V", "8f", 0.1108, 0.4767, 0.3647], ["O", "4e", 0, 0.4227, 0.25], ["O", "8f", 0.0198, 0.1584, 0.5459], ["O", "8f", 0.1105, 0.3937, -0.0062], ["O", "8f", 0.1298, 0.0963, 0.8914], ["O", "8f", 0.1438, 0.138, 0.1659], ["O", "8f", 0.1619, 0.3184, 0.4356], ["O", "8f", 0.1669, 0.4516, 0.7729]], "relaxed_in": "r²SCAN", "starting_structure": "a measured one from the Crystallography Open Database"}, "values": {"static_permittivity": 9.72, "electronic_permittivity": 3.32, "ionic_permittivity": 6.4, "refractive_index": 1.82, "principal_refractive_indices": [1.792, 1.828, 1.846], "birefringence": 0.054, "reflectance_below_the_gap": 0.085, "electronic_polarisability_Å3_per_formula_unit": 35.1, "static_permittivity_tensor": [[8.97, 0, 0.19], [0, 10.1, 0], [0.19, 0, 10.1]], "electronic_permittivity_tensor": [[3.33, 0, -0.04], [0, 3.41, 0], [-0.04, 0, 3.22]], "born_charges_e": [{"site": "Ba1", "mean": 2.7, "tensor": [[2.24, 0, -0.6], [0, 3.15, 0], [-0.69, 0, 2.72]]}, {"site": "Ba2", "mean": 3.03, "tensor": [[3.55, -0.29, 0.12], [-0.34, 2.8, -0.05], [0.2, 0.47, 2.73]]}, {"site": "V1", "mean": 3.32, "tensor": [[3.01, 0.38, -0.04], [0.08, 3.71, 0.08], [-0.38, -0.55, 3.26]]}, {"site": "V2", "mean": 3.71, "tensor": [[3.68, 0.25, 0.06], [-0.43, 3.93, 0.73], [0.31, 0.52, 3.53]]}, {"site": "O1", "mean": -2.08, "tensor": [[-2.98, 0, -1.98], [0, -1.05, 0], [-1.92, 0, -2.22]]}, {"site": "O2", "mean": -1.61, "tensor": [[-2.69, 0.4, -0.48], [0.32, -1.06, 0.1], [-0.24, 0, -1.08]]}, {"site": "O3", "mean": -1.97, "tensor": [[-0.8, -0.89, 0.47], [-0.83, -3.63, 1.43], [0.42, 1.47, -1.47]]}, {"site": "O4", "mean": -1.68, "tensor": [[-1.64, 0.31, 0.81], [0.34, -1.62, -0.76], [0.83, -0.73, -1.79]]}, {"site": "O5", "mean": -1.83, "tensor": [[-1.28, -0.13, -0.23], [0, -1.4, 0.46], [-0.19, 0.62, -2.81]]}, {"site": "O6", "mean": -1.75, "tensor": [[-1.23, 0.47, -0.24], [0.65, -2.58, 0.99], [-0.25, 0.76, -1.45]]}, {"site": "O7", "mean": -1.53, "tensor": [[-2.22, 0.6, 0.82], [0.28, -1.2, -0.25], [0.6, -0.36, -1.16]]}], "infrared_active_frequencies_cm-1": [55, 56, 65, 70, 71, 74, 84, 84, 98, 100, 111, 117, 127, 135, 136, 152, 155, 162, 167, 174, 176, 188, 193, 232, 233, 245, 246, 259, 277, 282, 308, 327, 351, 352, 353, 362, 371, 381, 387, 397, 415, 488, 559, 583, 739, 808, 844, 854, 859, 884, 893, 910, 914, 915, 942, 952, 968], "permittivity_that_each_adds": [0.82, 0.06, 0.0, 0.51, 0.09, 0.03, 0.02, 0.41, 0.21, 0.03, 0.6, 0.48, 0.06, 0.2, 0.67, 0.43, 0.36, 0.0, 0.01, 0.12, 0.02, 0.07, 0.0, 0.01, 0.01, 0.02, 0.02, 0.03, 0.0, 0.0, 0.0, 0.0, 0.01, 0.05, 0.07, 0.0, 0.02, 0.02, 0.0, 0.02, 0.04, 0.03, 0.01, 0.01, 0.11, 0.25, 0.09, 0.1, 0.01, 0.17, 0.0, 0.02, 0.03, 0.04, 0.01, 0.01, 0.01], "other_optical_frequencies_cm-1": [51, 54, 55, 65, 65, 66, 74, 76, 84, 84, 92, 96, 99, 116, 117, 122, 123, 137, 143, 146, 155, 175, 176, 184, 201, 209, 235, 250, 252, 262, 271, 286, 286, 322, 330, 344, 362, 362, 370, 373, 379, 394, 398, 398, 495, 567, 584, 750, 803, 851, 851, 858, 870, 886, 907, 912, 930, 949, 960, 968], "highest_polar_longitudinal_frequency_cm-1": 986}, "measured": ["Measured on Ba3V4O13 (C2/c): highest zone-centre phonon 967 cm⁻¹ (powder, nanostructure, Raman).", "Measured: static permittivity 9.6 (polycrystal, microwave dielectric measurement)."], "ground_state": {"method": "r²SCAN", "program": "dft", "energy_above_hull_meV_per_atom": 2, "magnetic_order": "none"}, "notes_on_the_results": {"notes": ["Of the 6.40 that the ions add to the mean permittivity, 0.82 comes from the vibration at 55 cm⁻¹ (kinetic energy 51% O, 27% Ba and 21% V), 0.67 from that at 136 cm⁻¹ (41% Ba, 35% O and 24% V) and 0.60 from that at 111 cm⁻¹ (66% O and 24% V). The polar vibrations' mean frequency, weighted by what each adds and taken over inverse squares, is 97 cm⁻¹.", "The lowest optical vibration's kinetic energy is 50% O, 32% Ba and 19% V, and the highest one's 78% O and 22% V.", "The structure's symmetry forbids piezoelectricity."]}, "run_times": {"this_property": ["r²SCAN DFPT Γ-point phonons, permittivity and Born charges with their ground state (40 atoms, 18 k-points): 52 min on 16 vCPUs (AMD EPYC)."]}}